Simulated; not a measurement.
{"material": "amorphous Ca₀.₇Y₀.₃O₁.₁₅ on 4H-SiC", "family": "amorphous insulators on GaN and silicon carbide", "design": {"channel": "4H-SiC", "host": "Ca", "guest": "Y", "share": 0.3, "nitrogen": 0}, "what": "one cell of amorphous Ca₀.₇Y₀.₃O₁.₁₅", "formula": "Ca33Y14O54", "method": "Quenched from the melt with the learned potential PET-MAD, which also gave the vibrations, and relaxed with its cell in r²SCAN (our DFT code). The gap with vibrations is from one snapshot, so its difference from the gap at rest is noisy. A gap is at Γ. It passes over one filled level for every 20 anions, and up to as many empty ones that are spread over fewer than ten atoms. The optical permittivity is from r²SCAN in VASP.", "check_against_measurements": {"summary": "Barriers for holes were compared with 18 photoemission values from three groups, mostly of simple oxides on GaN. A change of insulator within one group's values was 0.63 eV off, against 1.03 eV for predicting no change, but among the metal oxides alone it was hardly better than predicting no change. Barriers for electrons failed the same check (1.6 eV off, no better than no change), and oxynitrides, the interface's own dipole and the other properties are unchecked.", "properties": {"barrier for holes": {"bar": "missed, with an error in a change of 0.63 eV, where 0.5 was allowed and predicting no change gives 1.03", "least_change_taken_as_resolved": "0.65 eV"}}, "failed": {"barrier for electrons": "an error in a change of 1.63 eV, against a bar of 0.50 and 1.60 for predicting no change"}}, "known_limit": "Against 12 measured cases on GaN and SiC, ten of this method's conduction edges were within about 0.8 eV, as often high as low. MgO's was about 3 eV too low, and that of an oxide of Al and Ti 1.5 eV too high. So a change in the barrier for electrons between insulators was no better than predicting none.", "caveats": ["By our own rule, a cell is partly crystallised if its cations' strongest Bragg peak is over half a perfect crystal's. Glassy ones have 0.15 to 0.4 of it, and some lie between.", "The hybrid's gaps of these glasses can miss those of real films by about 2 eV either way. Silica's is 9.9 eV against a measured 8.9 (Afanas'ev and Stesmans, 2000), and MgO's barriers on GaN are 2.3 eV for holes and 0.1 for electrons, against a measured 1.2 and 2.8 (Supardan and colleagues, 2019)."], "quench_ps": 13.8, "partly_crystallised": true, "gap_ev": {"r2scan": 3.372, "hse06": 4.311, "dielectric_dependent_pbe0": 5.365, "dielectric_dependent_pbe0_with_vibrations": 5.051}, "cations": {"Ca": {"anions_around": 5.364, "median_bond_angstrom": 2.338}, "Y": {"anions_around": 5.786, "median_bond_angstrom": 2.288}}, "largest_force_left_ev_angstrom": 0.031, "structure_from_learned_potential": {"lattice_angstrom": [[11.733, 0.0, 0.0], [0.0, 11.733, 0.0], [0.0, 0.0, 11.733]], "sites_fractional": [["Ca", 0.5396, 0.9343, 0.6194], ["Ca", 0.3435, 0.0963, 0.8122], ["O", 0.7561, 0.427, 0.2224], ["Y", 0.975, 0.7751, 0.6362], ["Ca", 0.1426, 0.5124, 0.3536], ["O", 0.6463, 0.2122, 0.3811], ["O", 0.6686, 0.0914, 0.594], ["Ca", 0.8066, 0.7406, 0.8773], ["O", 0.4073, 0.8776, 0.7735], ["O", 0.177, 0.025, 0.0822], ["Ca", 0.8473, 0.8546, 0.1435], ["O", 0.0676, 0.3789, 0.4811], ["O", 0.5821, 0.6814, 0.4796], ["Ca", 0.9013, 0.3885, 0.3351], ["Ca", 0.8177, 0.1554, 0.1723], ["Ca", 0.3577, 0.3853, 0.3203], ["Y", 0.707, 0.6686, 0.626], ["Y", 0.7825, 0.1199, 0.4447], ["O", 0.1671, 0.0263, 0.3538], ["O", 0.9011, 0.1456, 0.8178], ["Ca", 0.6886, 0.3839, 0.5136], ["O", 0.6577, 0.3151, 0.8505], ["O", 0.1793, 0.2643, 0.0246], ["O", 0.3877, 0.0299, 0.2264], ["O", 0.8253, 0.776, 0.5208], ["Y", 0.552, 0.1885, 0.9624], ["O", 0.9898, 0.5393, 0.2425], ["O", 0.2728, 0.7801, 0.2373], ["Ca", 0.0876, 0.8574, 0.9064], ["O", 0.4105, 0.2703, 0.8709], ["Ca", 0.0829, 0.4037, 0.1108], ["Ca", 0.4883, 0.208, 0.5302], ["O", 0.2966, 0.5126, 0.4669], ["Ca", 0.6197, 0.7032, 0.0833], ["Ca", 0.1132, 0.209, 0.4026], ["O", 0.416, 0.3012, 0.1488], ["O", 0.922, 0.0392, 0.0663], ["Y", 0.469, 0.5294, 0.5482], ["O", 0.0669, 0.9201, 0.5649], ["Ca", 0.2407, 0.3756, 0.6001], ["Ca", 0.7845, 0.4597, 0.8614], ["O", 0.3829, 0.0584, 0.6056], ["O", 0.6332, 0.5003, 0.6584], ["O", 0.7544, 0.715, 0.2418], ["Ca", 0.5975, 0.3264, 0.2289], ["Y", 0.1362, 0.8408, 0.4003], ["O", 0.7208, 0.5943, 0.9667], ["O", 0.4356, 0.0335, 0.9744], ["O", 0.4317, 0.3592, 0.6231], ["Y", 0.3459, 0.0207, 0.4147], ["Ca", 0.576, 0.0524, 0.2557], ["Y", 0.3551, 0.6415, 0.1102], ["Ca", 0.326, 0.3806, 0.9971], ["Ca", 0.4264, 0.7582, 0.367], ["O", 0.3338, 0.2112, 0.4082], ["O", 0.643, 0.1734, 0.1214], ["Ca", 0.8195, 0.9983, 0.9104], ["O", 0.6518, 0.8002, 0.7454], ["O", 0.6465, 0.0665, 0.8519], ["Ca", 0.8504, 0.5562, 0.1039], ["O", 0.2233, 0.5259, 0.1591], ["O", 0.7116, 0.859, 0.0015], ["O", 0.954, 0.4606, 0.9686], ["O", 0.9276, 0.1891, 0.3306], ["O", 0.2272, 0.7571, 0.9974], ["O", 0.1592, 0.0307, 0.8071], ["O", 0.3801, 0.6027, 0.6952], ["Ca", 0.2149, 0.6343, 0.604], ["Ca", 0.0058, 0.0436, 0.6997], ["Ca", 0.6495, 0.5695, 0.3224], ["Y", 0.5561, 0.9014, 0.8934], ["O", 0.154, 0.744, 0.7535], ["O", 0.0675, 0.6765, 0.4817], ["O", 0.5241, 0.9315, 0.4101], ["Y", 0.9511, 0.4491, 0.6029], ["O", 0.4579, 0.7852, 0.0091], ["O", 0.5371, 0.4288, 0.3955], ["O", 0.961, 0.7348, 0.0069], ["O", 0.8826, 0.6078, 0.7276], ["O", 0.4994, 0.6383, 0.2243], ["Ca", 0.4973, 0.4302, 0.7937], ["Ca", 0.0393, 0.012, 0.2151], ["Ca", 0.6954, 0.8369, 0.39], ["Ca", 0.0678, 0.1346, 0.9518], ["O", 0.3915, 0.5519, 0.9439], ["O", 0.0054, 0.8255, 0.2622], ["O", 0.8264, 0.5125, 0.4693], ["O", 0.2982, 0.8354, 0.4909], ["O", 0.8355, 0.2873, 0.5931], ["O", 0.169, 0.311, 0.261], ["Ca", 0.047, 0.5804, 0.852], ["Ca", 0.2484, 0.9111, 0.6626], ["O", 0.9293, 0.8839, 0.7857], ["Ca", 0.9071, 0.6718, 0.3682], ["Y", 0.2729, 0.1788, 0.1704], ["Ca", 0.0981, 0.7004, 0.1416], ["Y", 0.346, 0.7094, 0.8449], ["Y", 0.7408, 0.1915, 0.7388], ["Y", 0.3266, 0.9139, 0.09], ["O", 0.1118, 0.4838, 0.6962], ["O", 0.7631, 0.9971, 0.2982]]}, "structure_after_r2scan": {"lattice_angstrom": [[11.827, 0.414, 0.116], [0.414, 11.71, -0.495], [0.116, -0.495, 11.473]], "sites_fractional": [["Ca", 0.4843, 0.8655, 0.6152], ["Ca", 0.2967, 0.1168, 0.8375], ["O", 0.786, 0.3813, 0.1467], ["Y", 0.972, 0.7745, 0.6374], ["Ca", 0.1562, 0.5031, 0.3433], ["O", 0.6886, 0.2337, 0.3371], ["O", 0.7065, 0.0872, 0.5695], ["Ca", 0.7979, 0.7334, 0.8712], ["O", 0.3901, 0.8435, 0.7806], ["O", 0.1761, 0.0434, 0.0947], ["Ca", 0.8407, 0.8637, 0.1566], ["O", 0.0361, 0.4022, 0.4428], ["O", 0.5621, 0.7019, 0.4924], ["Ca", 0.8955, 0.4006, 0.3137], ["Ca", 0.8159, 0.1775, 0.1623], ["Ca", 0.387, 0.3343, 0.3808], ["Y", 0.7144, 0.6608, 0.6135], ["Y", 0.815, 0.1445, 0.4289], ["O", 0.1629, 0.026, 0.3779], ["O", 0.8797, 0.1623, 0.8463], ["Ca", 0.6638, 0.3718, 0.5038], ["O", 0.6459, 0.3132, 0.8501], ["O", 0.2004, 0.2554, 0.9887], ["O", 0.391, 0.0546, 0.2441], ["O", 0.825, 0.7782, 0.5236], ["Y", 0.5388, 0.1939, 0.9506], ["O", 0.9978, 0.5384, 0.233], ["O", 0.2814, 0.7897, 0.2428], ["Ca", 0.0631, 0.8593, 0.9194], ["O", 0.4003, 0.2762, 0.8118], ["Ca", 0.0959, 0.4, 0.102], ["Ca", 0.4964, 0.1656, 0.6437], ["O", 0.3006, 0.4912, 0.4681], ["Ca", 0.6237, 0.7053, 0.0764], ["Ca", 0.124, 0.2289, 0.3985], ["O", 0.4409, 0.3014, 0.1003], ["O", 0.9247, 0.0233, 0.0658], ["Y", 0.4644, 0.5445, 0.5387], ["O", 0.063, 0.9158, 0.5775], ["Ca", 0.2928, 0.3589, 0.6464], ["Ca", 0.7941, 0.392, 0.9459], ["O", 0.3661, 0.0416, 0.6473], ["O", 0.6184, 0.5178, 0.6445], ["O", 0.7669, 0.705, 0.2268], ["Ca", 0.605, 0.3464, 0.1992], ["Y", 0.1465, 0.8411, 0.4066], ["O", 0.7332, 0.5809, 0.9587], ["O", 0.4139, 0.0538, 0.9786], ["O", 0.4846, 0.3433, 0.578], ["Y", 0.3358, 0.0385, 0.4434], ["Ca", 0.5885, 0.0607, 0.2534], ["Y", 0.3648, 0.6441, 0.1145], ["Ca", 0.3263, 0.3956, 0.9747], ["Ca", 0.4431, 0.7869, 0.3562], ["O", 0.2953, 0.2197, 0.4922], ["O", 0.6526, 0.1465, 0.087], ["Ca", 0.7894, 0.0105, 0.9263], ["O", 0.6379, 0.7933, 0.7446], ["O", 0.6233, 0.0668, 0.8184], ["Ca", 0.8682, 0.5754, 0.0942], ["O", 0.2253, 0.5308, 0.119], ["O", 0.6977, 0.8644, 0.002], ["O", 0.9744, 0.4432, 0.9657], ["O", 0.9493, 0.1938, 0.3056], ["O", 0.2214, 0.7698, 0.0066], ["O", 0.1322, 0.0249, 0.8227], ["O", 0.3577, 0.559, 0.7013], ["Ca", 0.1907, 0.595, 0.6074], ["Ca", 0.986, 0.042, 0.713], ["Ca", 0.6548, 0.5969, 0.3327], ["Y", 0.5392, 0.9007, 0.8908], ["O", 0.1432, 0.7321, 0.7587], ["O", 0.0778, 0.6791, 0.4748], ["O", 0.5194, 0.9552, 0.4261], ["Y", 0.9391, 0.443, 0.5953], ["O", 0.4537, 0.7942, 0.0188], ["O", 0.5463, 0.4492, 0.3709], ["O", 0.9592, 0.7189, 0.9996], ["O", 0.889, 0.6169, 0.7069], ["O", 0.5125, 0.6481, 0.2186], ["Ca", 0.5214, 0.4522, 0.7896], ["Ca", 0.0408, 0.018, 0.2273], ["Ca", 0.7025, 0.9121, 0.4624], ["Ca", 0.0517, 0.138, 0.9703], ["O", 0.4125, 0.5549, 0.9424], ["O", 0.0107, 0.8287, 0.2666], ["O", 0.8001, 0.5179, 0.4588], ["O", 0.3124, 0.8429, 0.4999], ["O", 0.8369, 0.284, 0.5888], ["O", 0.2147, 0.3126, 0.2587], ["Ca", 0.0302, 0.5671, 0.8469], ["Ca", 0.2305, 0.9021, 0.6805], ["O", 0.9113, 0.8895, 0.7945], ["Ca", 0.914, 0.6855, 0.3628], ["Y", 0.3006, 0.1835, 0.1338], ["Ca", 0.1003, 0.696, 0.1343], ["Y", 0.3264, 0.6973, 0.8487], ["Y", 0.7441, 0.1919, 0.7313], ["Y", 0.3166, 0.9155, 0.1051], ["O", 0.104, 0.4538, 0.689], ["O", 0.7708, 0.9974, 0.3079]]}, "run_times": ["r²SCAN and HSE06 on the channel's crystal in our DFT code (8 atoms): 8 s on 16 vCPUs (Intel Xeon).", "melt, quench and vibrations of the glass with PET-MAD, 6 runs (101 atoms): 681 to 1,760 s each on 4 vCPUs (AMD EPYC, Intel Xeon).", "r²SCAN relaxation of the glass in our DFT code, 6 runs (101 atoms): 188 to 1,106 s each on 16 vCPUs (Intel Xeon).", "levels of the glass in our DFT code, once with HSE06 and twice with dielectric-dependent PBE0, 6 runs (101 atoms): 273 to 957 s each on 16 vCPUs (Intel Xeon).", "melt and quench of the insulator on the channel with PET-MAD, 10 runs (281 atoms): 476 to 1,694 s each on 16 vCPUs (AMD EPYC, Intel Xeon).", "r²SCAN relaxation of the stack in our DFT code, 10 runs (377 atoms): 290 to 853 s each on 16 vCPUs (Intel Xeon)."]}